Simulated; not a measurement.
{"subject": "Diffusion of Pd along the Σ9 (114)[1-10] symmetric tilt boundary of Mo (bcc)", "series": ["Solutes and the host's own atoms diffusing along the Σ9 (114)[1-10] symmetric tilt boundary of Mo (bcc), in which the moving element changes", "Diffusion of Pd along grain boundaries of Mo (bcc), in which the boundary changes", "Diffusion of Pd along the Σ9 (114)[1-10] symmetric tilt boundary of metals, in which the host changes"], "method": "Plane-wave PAW r²SCAN, at a cutoff of 450 eV, with no spin–orbit coupling, zero-point energy, tunnelling or entropy. The periodic cell has 144 sites and one defect, 8.9 Å from its images. Its size is fixed, as are the atoms at its second boundary, 13.6 Å away. The perfect crystal's cell has 128 sites, and meshes that are about as dense. A learned potential proposed the defect's forms and the hops between them, some of several atoms at once, within about 4.5 Å of the boundary. An optimiser of ours then relaxed on r²SCAN's forces the forms that might be lowest, and the forms and saddles of the lowest routes, aiming at 0.03 eV/Å, on 5 k-points and with a Gaussian smearing of 0.25 eV. Those runs had no spin. It passed by those of the host's hops that the potential, corrected by the case's DFT results, put about 0.3 eV or more under their route's top. Hops in which atoms pass from site to site in a ring round the cell were left out. Each relaxed hop was traced from end to end, in steps that move no atom by more than about 1 Å, so a short one may have no points but its ends and its top. No frequencies were calculated. Each energy is a single point on 24 k-points, with a search for lower electronic states, extrapolated from a smearing of 0.15 eV. There the program solves a few k-points and interpolates to the rest, and the search's trials take a coarser mesh. The other methods are such single points on r²SCAN's deciding structures, on 24 k-points, scaled to their own volume of Mo: PBEsol (360 eV, lengths × 0.9932) and RPBE (360 eV, lengths × 1.008). Lengths, charges and moments are r²SCAN's. A route is a chain of hops that carries Pd on without end, at least partly along the named direction, and its migration barrier is its highest point over that defect's lowest form. A guest and its vacancy or extra atom travel together, within about half the cell's width, so routes on which they part are left out. Each activation energy counts from the lowest state in its own cell, so where the boundary binds the mover it can have a higher one than the crystal and still carry more. An activation energy adds the cost of forming that defect from the lowest state of Pd in the same cell, with the host's atoms taken from or given to the perfect crystal.", "known_errors": "In random cases without a gap, a second search, twice as hard and on another potential, changed the easiest direction's value by 0.03 eV on average (2% of the mean value), and by over 0.1 eV in 4 of 32, and the other direction's by 0.02 eV on average (1% of the mean value), and by over 0.1 eV in 3 of 32. In tests, mostly of metals' grain boundaries, a new search in a cell of about twice the area changed the easiest direction's value by 0.15 eV on average (8% of the mean value), and by over 0.1 eV in 7 of 12, and the other direction's by 0.13 eV on average (6% of the mean value), and by over 0.1 eV in 3 of 11. One ordered boundary or interface at 0 K isn't a real one, which is more disordered and has many routes.", "lab_check": "This sort missed its lab check, of activation energies in metals. Differences between guests in one metal were off by 0.41 eV, or 148% of their measured size. Differences between metals' self-diffusion were off by 0.50 eV, or 54% of their measured size. Most guests' measurements are of the triple product, which includes segregation, and were compared with the route's top over the guest in the perfect crystal. The median of three of our higher-energy boundaries stood for a polycrystal. Each was taken in its easiest direction, though a real polycrystal needs the harder ones too.", "clean_boundary": {"method": "r²SCAN", "crystal": "bcc", "sigma": 9, "disorientation_deg": 38.94, "energy_J_m2": 2.092, "excess_volume_A": 0.28, "work_of_separation_J_m2": 4.62, "roomiest_hole_radius_A": 2.16, "roomiest_hole_radius_in_the_bulk_A": 1.76, "repeat_in_coincidence_cells": 1, "found_by": "A search of 4,079 trials on interatomic potentials, ranked by the learned PET-MAD, varied the grains' slide, the boundary's number of atoms and its repeat, at the crystal's composition. r²SCAN relaxed the lowest candidates, and this is the lowest of those that ended soundly, or the simplest that ties with it."}, "in_the_perfect_crystal": [{"defect": "Pd on a site", "searched": {"PET-MAD": {"starts": 5, "forms": 1}, "r²SCAN": {"forms": 1}}, "forms": [{"form": "A", "Pd": {"neighbours_A": {"Mo": [2.77, 2.77, 2.78, 2.78, 2.78, 2.78, 2.78, 2.78, 3.1, 3.1, 3.1, 3.1, 3.1, 3.11]}, "next_atom_beyond_those_A": 4.45, "Voronoi_volume_A3": 16.1, "from_the_nearest_Mo_site_A": 0.0, "Bader_charge_e": -0.88}, "over_the_lowest_form_eV": {"r²SCAN": 0.0}}], "lowest_form_over_the_lowest_state_of_Pd_here_eV": {"r²SCAN": 0.0, "PBEsol": 0.0, "RPBE": 0.0}}, {"defect": "Pd in place of Mo, with one Mo vacancy", "searched": {"PET-MAD": {"starts": 25, "forms": 6, "paths": 13}, "r²SCAN": {"forms": 2, "paths": 2, "further_tops_looked_at": 1}}, "forms": [{"form": "A", "Pd": {"neighbours_A": {"Mo": [2.73, 2.73, 2.73, 2.81, 2.81, 2.81, 2.88, 3.0, 3.0, 3.0, 3.21, 3.21, 3.21]}, "next_atom_beyond_those_A": 4.31, "Voronoi_volume_A3": 17.6, "from_the_nearest_Mo_site_A": 0.16, "Bader_charge_e": -0.83}, "emptiest_Mo_site_before_it_was_emptied": {"neighbours_A": {"Mo": [2.73, 2.73, 2.73, 2.73, 2.73, 2.73, 2.73, 2.73, 3.15, 3.15, 3.15, 3.15, 3.15, 3.15]}, "next_atom_beyond_those_A": 4.46, "Voronoi_volume_A3": 15.6}, "nearest_atom_to_that_site_now_A": 2.57, "Pd_to_that_A": 2.57, "over_the_lowest_form_eV": {"r²SCAN": 0.0}}, {"form": "B", "Pd": {"neighbours_A": {"Mo": [2.78, 2.78, 2.78, 2.78, 2.78, 2.78, 2.79, 2.79, 3.09, 3.09, 3.09, 3.1, 3.12, 3.12]}, "next_atom_beyond_those_A": 4.44, "Voronoi_volume_A3": 16.1, "from_the_nearest_Mo_site_A": 0.02, "Bader_charge_e": -0.87}, "emptiest_Mo_site_before_it_was_emptied": {"neighbours_A": {"Mo": [2.73, 2.73, 2.73, 2.73, 2.73, 2.73, 2.73, 2.73, 3.15, 3.15, 3.15, 3.15, 3.15, 3.15]}, "next_atom_beyond_those_A": 4.46, "Voronoi_volume_A3": 15.6}, "nearest_atom_to_that_site_now_A": 2.69, "Pd_to_that_A": 4.44, "over_the_lowest_form_eV": {"r²SCAN": 0.53}}], "lowest_form_over_the_lowest_state_of_Pd_here_eV": {"r²SCAN": 2.55, "PBEsol": 2.49, "RPBE": 2.28}, "main_hops": [{"hop": 1, "between_forms": ["A", "A"], "atoms_that_move_A": [["Pd", 2.41]], "Pd_at_the_top": {"neighbours_A": {"Mo": [2.68, 2.68, 2.68, 2.68, 2.68, 2.68]}, "next_atom_beyond_those_A": 3.35, "Voronoi_volume_A3": 19.4, "Bader_charge_e": -0.68}, "top_over_its_two_ends_eV": {"r²SCAN": [0.77, 0.77]}, "top_over_the_lowest_form_eV": {"r²SCAN": 0.77}}, {"hop": 2, "between_forms": ["A", "B"], "atoms_that_move_A": [["Mo", 2.68]], "Mo_at_the_top": {"neighbours_A": {"Mo": [2.66, 2.66, 2.66, 2.68, 2.69, 2.74]}, "next_atom_beyond_those_A": 3.18, "Voronoi_volume_A3": 18.8, "Bader_charge_e": 0.15}, "top_over_its_two_ends_eV": {"r²SCAN": [1.39, 0.86]}, "top_over_the_lowest_form_eV": {"r²SCAN": 1.39}}], "lowest_route_in_any_direction": {"hops_in_a_repeat": 7, "repeat_A": 2.74, "highest_hop": 2, "migration_barrier_eV": {"r²SCAN": 1.39, "PBEsol": 1.25, "RPBE": 1.19}}}, {"defect": "Pd as an interstitial, or on a site beside an interstitial Mo atom", "not_calculated": "The learned potential put this defect's forms, and any routes that it found, over 1 eV above another's."}], "at_the_boundary": [{"defect": "Pd on a site", "searched": {"PET-MAD": {"starts": 28, "forms": 13}, "r²SCAN": {"forms": 3}}, "forms": [{"form": "A", "Pd": {"height_A": 0.07, "neighbours_A": {"Mo": [2.55, 2.6, 2.68, 2.68, 2.69, 2.7, 2.76, 2.9, 2.92, 2.97, 2.98]}, "next_atom_beyond_those_A": 4.18, "Voronoi_volume_A3": 15.1, "from_the_nearest_Mo_site_A": 0.02, "Bader_charge_e": -1.12}, "over_the_lowest_form_eV": {"r²SCAN": 0.0}}, {"form": "B", "Pd": {"height_A": 0.13, "neighbours_A": {"Mo": [2.56, 2.59, 2.69, 2.69, 2.69, 2.69, 2.76, 2.88, 2.93, 2.97, 2.97]}, "next_atom_beyond_those_A": 4.18, "Voronoi_volume_A3": 15.1, "from_the_nearest_Mo_site_A": 0.05, "Bader_charge_e": -1.12}, "over_the_lowest_form_eV": {"r²SCAN": 0.02}}, {"form": "C", "Pd": {"height_A": 0.06, "neighbours_A": {"Mo": [2.73, 2.91, 2.94, 2.98, 2.98, 3.06, 3.07, 3.08, 3.08, 3.13, 3.23, 3.33, 3.33, 3.41, 3.41, 3.59, 3.65]}, "next_atom_beyond_those_A": 4.46, "Voronoi_volume_A3": 19.6, "from_the_nearest_Mo_site_A": 0.25, "Bader_charge_e": -0.59}, "over_the_lowest_form_eV": {"r²SCAN": 0.07}}], "lowest_form_over_the_lowest_state_of_Pd_here_eV": {"r²SCAN": 0.0, "PBEsol": 0.0, "RPBE": 0.0}}, {"defect": "Pd in place of Mo, with one Mo vacancy", "searched": {"PET-MAD": {"starts": 284, "forms": 272, "paths": 324}, "r²SCAN": {"forms": 24, "paths": 13, "further_tops_looked_at": 9}}, "forms": [{"form": "A", "Pd": {"height_A": 0.08, "neighbours_A": {"Mo": [2.6, 2.61, 2.67, 2.67, 2.68, 2.68, 2.77, 2.87, 2.88, 2.94, 2.94]}, "next_atom_beyond_those_A": 4.19, "Voronoi_volume_A3": 15.0, "from_the_nearest_Mo_site_A": 0.04, "Bader_charge_e": -1.12}, "emptiest_Mo_site_before_it_was_emptied": {"height_A": 1.26, "neighbours_A": {"Mo": [2.64, 2.64, 2.67, 2.67, 2.67, 2.67, 2.73, 3.07, 3.14, 3.19, 3.19, 3.38, 3.38]}, "next_atom_beyond_those_A": 4.15, "Voronoi_volume_A3": 16.3}, "nearest_atom_to_that_site_now_A": 1.53, "Pd_to_that_A": 6.23, "host_atoms_well_off_their_sites": 1, "over_the_lowest_form_eV": {"r²SCAN": 0.0}}, {"form": "B", "Pd": {"height_A": 1.2, "neighbours_A": {"Mo": [2.56, 2.63, 2.65, 2.7, 2.72, 2.79, 2.89, 2.97, 3.07, 3.16, 3.23]}, "next_atom_beyond_those_A": 3.51, "Voronoi_volume_A3": 16.8, "from_the_nearest_Mo_site_A": 0.15, "Bader_charge_e": -0.96}, "emptiest_Mo_site_before_it_was_emptied": {"height_A": 0.08, "neighbours_A": {"Mo": [2.55, 2.6, 2.64, 2.67, 2.67, 2.67, 2.67, 2.96, 2.97, 3.07, 3.07]}, "next_atom_beyond_those_A": 4.21, "Voronoi_volume_A3": 15.1}, "nearest_atom_to_that_site_now_A": 2.18, "Pd_to_that_A": 2.54, "over_the_lowest_form_eV": {"r²SCAN": 0.03}}, {"form": "C", "Pd": {"height_A": 1.37, "neighbours_A": {"Mo": [2.77, 2.78, 2.78, 2.86, 2.88, 2.92, 2.92, 2.94, 2.94]}, "next_atom_beyond_those_A": 3.47, "Voronoi_volume_A3": 19.3, "from_the_nearest_Mo_site_A": 1.38, "Bader_charge_e": -0.74}, "emptiest_Mo_site_before_it_was_emptied": {"height_A": 2.09, "neighbours_A": {"Mo": [2.6, 2.64, 2.72, 2.73, 2.73, 2.8, 2.89, 2.89, 3.12, 3.12, 3.16, 3.17, 3.17]}, "next_atom_beyond_those_A": 4.03, "Voronoi_volume_A3": 16.2}, "nearest_atom_to_that_site_now_A": 1.39, "Pd_to_that_A": 1.39, "over_the_lowest_form_eV": {"r²SCAN": 0.04}}, {"form": "D", "Pd": {"height_A": 1.43, "neighbours_A": {"Mo": [2.57, 2.62, 2.64, 2.71, 2.72, 2.8, 2.88, 2.91, 3.05, 3.14, 3.27]}, "next_atom_beyond_those_A": 3.62, "Voronoi_volume_A3": 16.7, "from_the_nearest_Mo_site_A": 0.13, "Bader_charge_e": -0.97}, "emptiest_Mo_site_before_it_was_emptied": {"height_A": 0.08, "neighbours_A": {"Mo": [2.55, 2.6, 2.64, 2.67, 2.67, 2.67, 2.67, 2.96, 2.97, 3.07, 3.07]}, "next_atom_beyond_those_A": 4.21, "Voronoi_volume_A3": 15.1}, "nearest_atom_to_that_site_now_A": 2.26, "Pd_to_that_A": 2.55, "over_the_lowest_form_eV": {"r²SCAN": 0.05}}, {"form": "E", "Pd": {"height_A": 0.27, "neighbours_A": {"Mo": [2.58, 2.63, 2.63, 2.74, 2.76, 2.76, 2.82, 2.84, 2.95, 2.95, 3.06]}, "next_atom_beyond_those_A": 4.02, "Voronoi_volume_A3": 15.8, "from_the_nearest_Mo_site_A": 0.22, "Bader_charge_e": -1.04}, "emptiest_Mo_site_before_it_was_emptied": {"height_A": 1.47, "neighbours_A": {"Mo": [2.63, 2.64, 2.67, 2.67, 2.68, 2.68, 2.73, 2.85, 3.07, 3.17, 3.17, 3.29, 3.29]}, "next_atom_beyond_those_A": 4.32, "Voronoi_volume_A3": 15.7}, "nearest_atom_to_that_site_now_A": 1.58, "Pd_to_that_A": 4.27, "host_atoms_well_off_their_sites": 1, "over_the_lowest_form_eV": {"r²SCAN": 0.07}}, {"form": "F", "Pd": {"height_A": 0.12, "neighbours_A": {"Mo": [2.57, 2.59, 2.67, 2.67, 2.68, 2.68, 2.76, 2.85, 2.88, 2.97, 2.99]}, "next_atom_beyond_those_A": 4.19, "Voronoi_volume_A3": 15.0, "from_the_nearest_Mo_site_A": 0.07, "Bader_charge_e": -1.1}, "emptiest_Mo_site_before_it_was_emptied": {"height_A": 0.08, "neighbours_A": {"Mo": [2.55, 2.6, 2.64, 2.67, 2.67, 2.67, 2.67, 2.96, 2.97, 3.07, 3.07]}, "next_atom_beyond_those_A": 4.21, "Voronoi_volume_A3": 15.1}, "nearest_atom_to_that_site_now_A": 2.27, "Pd_to_that_A": 5.18, "over_the_lowest_form_eV": {"r²SCAN": 0.09}}, {"form": "G", "Pd": {"height_A": 0.19, "neighbours_A": {"Mo": [2.55, 2.58, 2.59, 2.69, 2.73, 2.74, 2.78, 2.94, 2.96, 3.05]}, "next_atom_beyond_those_A": 3.99, "Voronoi_volume_A3": 16.4, "from_the_nearest_Mo_site_A": 0.13, "Bader_charge_e": -1.07}, "emptiest_Mo_site_before_it_was_emptied": {"height_A": 1.47, "neighbours_A": {"Mo": [2.63, 2.64, 2.67, 2.67, 2.68, 2.68, 2.73, 2.85, 3.07, 3.17, 3.17, 3.29, 3.29]}, "next_atom_beyond_those_A": 4.32, "Voronoi_volume_A3": 15.7}, "nearest_atom_to_that_site_now_A": 2.41, "Pd_to_that_A": 2.56, "over_the_lowest_form_eV": {"r²SCAN": 0.27}}, {"form": "H", "Pd": {"height_A": 2.01, "neighbours_A": {"Mo": [2.63, 2.68, 2.75, 2.85, 2.85, 2.89, 3.02, 3.02, 3.09, 3.09, 3.12, 3.12, 3.21]}, "next_atom_beyond_those_A": 3.9, "Voronoi_volume_A3": 17.4, "from_the_nearest_Mo_site_A": 0.1, "Bader_charge_e": -0.81}, "emptiest_Mo_site_before_it_was_emptied": {"height_A": 1.47, "neighbours_A": {"Mo": [2.63, 2.64, 2.67, 2.67, 2.68, 2.68, 2.73, 2.85, 3.07, 3.17, 3.17, 3.29, 3.29]}, "next_atom_beyond_those_A": 4.32, "Voronoi_volume_A3": 15.7}, "nearest_atom_to_that_site_now_A": 1.79, "Pd_to_that_A": 5.14, "host_atoms_well_off_their_sites": 1, "over_the_lowest_form_eV": {"r²SCAN": 0.48}}, {"form": "I", "Pd": {"height_A": 2.09, "neighbours_A": {"Mo": [2.58, 2.69, 2.71, 2.75, 2.79, 2.91, 2.96, 3.02, 3.15, 3.15, 3.17, 3.2, 3.23]}, "next_atom_beyond_those_A": 4.0, "Voronoi_volume_A3": 17.2, "from_the_nearest_Mo_site_A": 0.08, "Bader_charge_e": -0.84}, "emptiest_Mo_site_before_it_was_emptied": {"height_A": 0.08, "neighbours_A": {"Mo": [2.55, 2.6, 2.64, 2.67, 2.67, 2.67, 2.67, 2.96, 2.97, 3.07, 3.07]}, "next_atom_beyond_those_A": 4.21, "Voronoi_volume_A3": 15.1}, "nearest_atom_to_that_site_now_A": 2.17, "Pd_to_that_A": 4.26, "over_the_lowest_form_eV": {"r²SCAN": 0.66}}], "lowest_form_over_the_lowest_state_of_Pd_here_eV": {"r²SCAN": 1.55, "PBEsol": 1.5, "RPBE": 1.44}, "main_hops": [{"hop": 1, "between_forms": ["D", "G"], "atoms_that_move_A": [["Pd", 2.44]], "Pd_at_the_top": {"height_A": 0.74, "neighbours_A": {"Mo": [2.46, 2.54, 2.58, 2.78, 2.82, 3.04, 3.09]}, "next_atom_beyond_those_A": 3.15, "Voronoi_volume_A3": 17.9, "Bader_charge_e": -0.89}, "top_over_its_two_ends_eV": {"r²SCAN": [0.94, 0.72]}, "top_over_the_lowest_form_eV": {"r²SCAN": 0.99}}, {"hop": 2, "between_forms": ["G", "one that isn't listed"], "atoms_that_move_A": [["Mo", 2.28]], "Mo_at_the_top": {"height_A": 0.76, "neighbours_A": {"Mo": [2.39, 2.52, 2.58, 2.71, 2.75]}, "next_atom_beyond_those_A": 3.09, "Voronoi_volume_A3": 17.9, "Bader_charge_e": -0.09}, "top_over_the_lowest_form_eV": {"r²SCAN": 1.17}}, {"hop": 3, "between_forms": ["one that isn't listed", "one that isn't listed"], "atoms_that_move_A": [["Mo", 2.27], ["Mo", 1.16]], "Mo_at_the_top": {"height_A": 0.88, "neighbours_A": {"Mo": [2.44, 2.46, 2.58, 2.72, 2.79, 3.04, 3.04]}, "next_atom_beyond_those_A": 3.18, "Voronoi_volume_A3": 17.4, "Bader_charge_e": -0.12}, "top_over_the_lowest_form_eV": {"r²SCAN": 1.23}}, {"hop": 4, "between_forms": ["I", "C"], "atoms_that_move_A": [["Mo", 2.23], ["Pd", 1.33]], "Pd_at_the_top": {"height_A": 1.9, "neighbours_A": {"Mo": [2.62, 2.69, 2.77, 2.88, 2.89, 2.92, 2.92, 2.98, 3.16, 3.22]}, "next_atom_beyond_those_A": 3.34, "Voronoi_volume_A3": 18.3, "Bader_charge_e": -0.74}, "top_over_its_two_ends_eV": {"r²SCAN": [0.61, 1.22]}, "top_over_the_lowest_form_eV": {"r²SCAN": 1.27}}, {"hop": 5, "between_forms": ["F", "E"], "atoms_that_move_A": [["Mo", 2.37], ["Mo", 1.27]], "Mo_at_the_top": {"height_A": 0.85, "neighbours_A": {"Mo": [2.4, 2.47, 2.66, 2.74, 2.77, 2.96]}, "next_atom_beyond_those_A": 3.15, "Voronoi_volume_A3": 17.8, "Bader_charge_e": -0.09}, "top_over_its_two_ends_eV": {"r²SCAN": [1.18, 1.21]}, "top_over_the_lowest_form_eV": {"r²SCAN": 1.27}}, {"hop": 6, "between_forms": ["one that isn't listed", "one that isn't listed"], "atoms_that_move_A": [["Mo", 2.38], ["Mo", 1.33]], "Mo_at_the_top": {"height_A": 0.87, "neighbours_A": {"Mo": [2.41, 2.47, 2.58, 2.71, 2.87, 3.01]}, "next_atom_beyond_those_A": 3.07, "Voronoi_volume_A3": 17.8, "Bader_charge_e": -0.12}, "top_over_the_lowest_form_eV": {"r²SCAN": 1.42}}, {"hop": 7, "between_forms": ["I", "H"], "atoms_that_move_A": [["Mo", 2.3], ["Mo", 1.15]], "Mo_at_the_top": {"height_A": 0.83, "neighbours_A": {"Mo": [2.4, 2.47, 2.63, 2.67, 2.87, 2.97]}, "next_atom_beyond_those_A": 3.16, "Voronoi_volume_A3": 17.6, "Bader_charge_e": -0.13}, "top_over_its_two_ends_eV": {"r²SCAN": [0.9, 1.07]}, "top_over_the_lowest_form_eV": {"r²SCAN": 1.55}}], "lowest_route_along_[1-10]": {"hops_in_a_repeat": 18, "repeat_A": {"[1-10]": 4.46, "[22-1]": 0.0}, "highest_hop": 5, "migration_barrier_eV": {"r²SCAN": 1.27, "PBEsol": 1.22, "RPBE": 1.21}}, "lowest_route_along_[22-1]": {"hops_in_a_repeat": 18, "repeat_A": {"[1-10]": 2.23, "[22-1]": 4.73}, "highest_hop": 7, "migration_barrier_eV": {"r²SCAN": 1.55, "PBEsol": 1.49, "RPBE": 1.38}}}, {"defect": "Pd as an interstitial, or on a site beside an interstitial Mo atom", "searched": {"PET-MAD": {"starts": 197, "forms": 125, "paths": 1113}, "r²SCAN": {"forms": 34, "paths": 20, "further_tops_looked_at": 117}}, "forms": [{"form": "A", "Pd": {"height_A": 0.1, "neighbours_A": {"Mo": [2.38, 2.54, 2.55, 2.6, 2.61, 2.62, 2.76]}, "next_atom_beyond_those_A": 3.3, "Voronoi_volume_A3": 15.7, "from_the_nearest_Mo_site_A": 1.3, "Bader_charge_e": -0.89}, "host_atoms_well_off_their_sites": 1, "over_the_lowest_form_eV": {"r²SCAN": 0.0}}, {"form": "B", "Pd": {"height_A": 0.1, "neighbours_A": {"Mo": [2.38, 2.54, 2.55, 2.6, 2.61, 2.62, 2.76]}, "next_atom_beyond_those_A": 3.3, "Voronoi_volume_A3": 15.7, "from_the_nearest_Mo_site_A": 1.3, "Bader_charge_e": -0.9}, "host_atoms_well_off_their_sites": 1, "over_the_lowest_form_eV": {"r²SCAN": 0.0}}, {"form": "C", "Pd": {"height_A": 0.1, "neighbours_A": {"Mo": [2.38, 2.54, 2.54, 2.6, 2.61, 2.62, 2.76]}, "next_atom_beyond_those_A": 3.3, "Voronoi_volume_A3": 15.7, "from_the_nearest_Mo_site_A": 1.3, "Bader_charge_e": -0.89}, "host_atoms_well_off_their_sites": 1, "over_the_lowest_form_eV": {"r²SCAN": 0.02}}, {"form": "D", "Pd": {"height_A": 0.09, "neighbours_A": {"Mo": [2.38, 2.54, 2.54, 2.6, 2.61, 2.62, 2.76]}, "next_atom_beyond_those_A": 3.3, "Voronoi_volume_A3": 15.6, "from_the_nearest_Mo_site_A": 1.31, "Bader_charge_e": -0.89}, "host_atoms_well_off_their_sites": 1, "over_the_lowest_form_eV": {"r²SCAN": 0.02}}, {"form": "E", "Pd": {"height_A": 0.09, "neighbours_A": {"Mo": [2.38, 2.54, 2.55, 2.6, 2.61, 2.62, 2.76]}, "next_atom_beyond_those_A": 3.29, "Voronoi_volume_A3": 15.6, "from_the_nearest_Mo_site_A": 1.3, "Bader_charge_e": -0.89}, "host_atoms_well_off_their_sites": 1, "over_the_lowest_form_eV": {"r²SCAN": 0.03}}, {"form": "F", "Pd": {"height_A": 1.07, "neighbours_A": {"Mo": [2.31, 2.5, 2.6, 2.61, 2.67, 2.69, 2.96]}, "next_atom_beyond_those_A": 3.08, "Voronoi_volume_A3": 15.3, "from_the_nearest_Mo_site_A": 1.38, "Bader_charge_e": -0.91}, "host_atoms_well_off_their_sites": 1, "over_the_lowest_form_eV": {"r²SCAN": 1.05}}, {"form": "G", "Pd": {"height_A": 1.28, "neighbours_A": {"Mo": [2.32, 2.47, 2.58, 2.59, 2.69, 2.71, 2.82]}, "next_atom_beyond_those_A": 3.04, "Voronoi_volume_A3": 15.3, "from_the_nearest_Mo_site_A": 0.98, "Bader_charge_e": -0.95}, "Mo_atom_farthest_off_a_site": {"height_A": 1.04, "neighbours_A": {"Pd": [2.32], "Mo": [2.45, 2.55, 2.55, 2.71, 2.76, 2.84]}, "next_atom_beyond_those_A": 3.09, "Voronoi_volume_A3": 15.3, "from_the_nearest_Mo_site_A": 1.34}, "Pd_to_that_A": 2.32, "host_atoms_well_off_their_sites": 1, "over_the_lowest_form_eV": {"r²SCAN": 1.12}}, {"form": "H", "Pd": {"height_A": 1.28, "neighbours_A": {"Mo": [2.67, 2.69, 2.69, 2.71, 2.75, 2.78, 2.78, 3.0, 3.0, 3.04, 3.06, 3.44, 3.44]}, "next_atom_beyond_those_A": 4.27, "Voronoi_volume_A3": 16.5, "from_the_nearest_Mo_site_A": 0.11, "Bader_charge_e": -0.93}, "Mo_atom_farthest_off_a_site": {"height_A": 0.49, "neighbours_A": {"Mo": [2.37, 2.5, 2.56, 2.66, 2.67, 2.84, 2.95, 2.95, 2.96, 3.07, 3.07]}, "next_atom_beyond_those_A": 3.68, "Voronoi_volume_A3": 15.2, "from_the_nearest_Mo_site_A": 1.44}, "Pd_to_that_A": 4.71, "host_atoms_well_off_their_sites": 2, "over_the_lowest_form_eV": {"r²SCAN": 1.22}}, {"form": "I", "Pd": {"height_A": 1.31, "neighbours_A": {"Mo": [2.64, 2.72, 2.72, 2.72, 2.76, 2.76, 2.79, 2.9, 2.9, 2.96, 3.09]}, "next_atom_beyond_those_A": 3.68, "Voronoi_volume_A3": 16.5, "from_the_nearest_Mo_site_A": 0.28, "Bader_charge_e": -0.97}, "Mo_atom_farthest_off_a_site": {"height_A": 1.09, "neighbours_A": {"Mo": [2.26, 2.53, 2.58, 2.59, 2.62, 2.63]}, "next_atom_beyond_those_A": 2.92, "Voronoi_volume_A3": 15.0, "from_the_nearest_Mo_site_A": 1.41}, "Pd_to_that_A": 4.98, "host_atoms_well_off_their_sites": 2, "over_the_lowest_form_eV": {"r²SCAN": 1.54}}], "lowest_form_over_the_lowest_state_of_Pd_here_eV": {"r²SCAN": 0.73, "PBEsol": 0.72, "RPBE": 0.62}, "main_hops": [{"hop": 1, "between_forms": ["G", "A"], "atoms_that_move_A": [["Pd", 1.74], ["Mo", 1.57]], "Pd_at_the_top": {"height_A": 1.11, "neighbours_A": {"Mo": [2.32, 2.44, 2.54, 2.74, 2.78, 2.81, 2.82, 2.94, 2.94]}, "next_atom_beyond_those_A": 3.37, "Voronoi_volume_A3": 15.5, "Bader_charge_e": -0.91}, "top_over_its_two_ends_eV": {"r²SCAN": [0.21, 1.33]}, "top_over_the_lowest_form_eV": {"r²SCAN": 1.33}}, {"hop": 2, "between_forms": ["D", "F"], "atoms_that_move_A": [["Pd", 1.75], ["Mo", 1.56]], "Pd_at_the_top": {"height_A": 0.96, "neighbours_A": {"Mo": [2.32, 2.45, 2.52, 2.75, 2.78, 2.8, 2.8, 2.9, 2.95]}, "next_atom_beyond_those_A": 3.34, "Voronoi_volume_A3": 15.4, "Bader_charge_e": -0.91}, "top_over_its_two_ends_eV": {"r²SCAN": [1.38, 0.35]}, "top_over_the_lowest_form_eV": {"r²SCAN": 1.4}}, {"hop": 3, "between_forms": ["I", "H"], "atoms_that_move_A": [["Mo", 1.36], ["Mo", 1.27]], "Mo_at_the_top": {"height_A": 1.08, "neighbours_A": {"Mo": [2.4, 2.6, 2.65, 2.65, 2.74, 2.82, 2.82, 3.04, 3.04, 3.14, 3.22]}, "next_atom_beyond_those_A": 3.63, "Voronoi_volume_A3": 16.0, "Bader_charge_e": -0.1}, "top_over_its_two_ends_eV": {"r²SCAN": [0.4, 0.73]}, "top_over_the_lowest_form_eV": {"r²SCAN": 1.94}}], "lowest_route_along_[1-10]": {"hops_in_a_repeat": 5, "repeat_A": {"[1-10]": 4.46, "[22-1]": 0.0}, "highest_hop": 1, "migration_barrier_eV": {"r²SCAN": 1.33, "PBEsol": 1.33, "RPBE": 1.3}}, "lowest_route_along_[22-1]": {"hops_in_a_repeat": 12, "repeat_A": {"[1-10]": 2.23, "[22-1]": 4.73}, "highest_hop": 3, "migration_barrier_eV": {"r²SCAN": 1.94, "PBEsol": 1.86, "RPBE": 1.84}}}], "result": {"in the perfect crystal": {"carried_in_r²SCAN_by": "Pd in place of Mo, with one Mo vacancy", "activation_energy_eV": {"r²SCAN": 3.94, "PBEsol": 3.74, "RPBE": 3.47}}, "along [1-10]": {"carried_in_r²SCAN_by": "Pd as an interstitial, or on a site beside an interstitial Mo atom", "activation_energy_eV": {"r²SCAN": 2.06, "PBEsol": 2.06, "RPBE": 1.91}}, "along [22-1]": {"carried_in_r²SCAN_by": "Pd as an interstitial, or on a site beside an interstitial Mo atom", "activation_energy_eV": {"r²SCAN": 2.67, "PBEsol": 2.58, "RPBE": 2.46}}, "segregation_energy_eV_negative_if_bound": {"r²SCAN": -1.1, "PBEsol": -1.05, "RPBE": -0.96}, "easiest_top_over_the_lowest_state_in_the_perfect_crystal_eV": {"r²SCAN": 0.96, "PBEsol": 1.01, "RPBE": 0.96}, "easiest_direction_less_the_perfect_crystal_eV": {"r²SCAN": -1.87, "PBEsol": -1.68, "RPBE": -1.56}, "agreement": "The methods agree on the sign. In r²SCAN, PBEsol and RPBE the activation energy is lower along the boundary. They span 0.31 eV, or 17% of the largest.", "with_the_segregation_energy_counted": {"about": "That difference plus the segregation energy is the change in the activation energy of the flux of Pd, while it's dilute and in equilibrium with the perfect crystal. A strongly bound one soon fills its sites, and then gains less.", "easiest_direction_less_the_perfect_crystal_eV": {"r²SCAN": -2.98, "PBEsol": -2.73, "RPBE": -2.51}, "agreement": "The methods agree on the sign. In r²SCAN, PBEsol and RPBE that flux has a lower activation energy along the boundary. They span 0.47 eV, or 16% of the largest."}, "log10_rates": {"about": "The common logarithm of (kT/h) exp(−E/kT), per second, with that activation energy as E. The prefactor is assumed, and entropies and correlation are left out, so it may be off by a few powers of ten.", "at_100_C": {"easiest direction": {"r²SCAN": -14.9, "PBEsol": -14.9, "RPBE": -12.9, "spread": 2.0}, "perfect crystal": {"r²SCAN": -40.3, "PBEsol": -37.6, "RPBE": -34.0, "spread": 6.3}}, "at_400_C": {"easiest direction": {"r²SCAN": -2.3, "PBEsol": -2.3, "RPBE": -1.2, "spread": 1.1}, "perfect crystal": {"r²SCAN": -16.4, "PBEsol": -14.9, "RPBE": -12.8, "spread": 3.6}}}}, "structures": {"of": "Pd as an interstitial, or on a site beside an interstitial Mo atom, at the boundary, relaxed in r²SCAN", "cell_A": [[8.9117, 0.0, 0.0], [0.0, 9.4523, 0.0], [0.0, 0.0, 27.2938]], "boundary_at_z_A": 13.65, "symbols": "Mo Mo Mo Mo Mo Mo Mo Mo Mo Mo Mo Mo Mo Mo Mo Mo Mo Mo Mo Mo Mo Mo Mo Mo Mo Mo Mo Mo Mo Mo Mo Mo Mo Mo Mo Mo Mo Mo Mo Mo Mo Mo Mo Mo Mo Mo Mo Mo Mo Mo Mo Mo Mo Mo Mo Mo Mo Mo Mo Mo Mo Mo Mo Mo Mo Mo Mo Mo Mo Mo Mo Mo Mo Mo Mo Mo Mo Mo Mo Mo Mo Mo Mo Mo Mo Mo Mo Mo Mo Mo Mo Mo Mo Mo Mo Mo Mo Mo Mo Mo Mo Mo Mo Mo Mo Mo Mo Mo Mo Mo Mo Mo Mo Mo Mo Mo Mo Mo Mo Mo Mo Mo Mo Mo Mo Mo Mo Mo Mo Mo Mo Mo Mo Mo Mo Mo Mo Mo Mo Mo Mo Mo Mo Mo Pd", "lowest_form_A": [[1.11, 3.7, 0.08], [1.11, 1.07, 0.3], [-1.11, 3.19, 1.47], [3.34, 0.53, 25.36], [-1.11, 3.08, 26.03], [5.57, 3.7, 0.08], [5.57, 1.07, 0.3], [3.34, 3.19, 1.47], [7.8, 0.53, 25.36], [3.34, 3.08, 26.03], [3.34, 8.43, 0.08], [3.34, 5.8, 0.3], [1.11, 7.92, 1.47], [5.57, 5.26, 25.36], [1.11, 7.8, 26.03], [7.8, 8.43, 0.08], [7.8, 5.8, 0.3], [5.57, 7.92, 1.47], [10.03, 5.26, 25.36], [5.57, 7.8, 26.03], [3.34, 0.62, 2.08], [1.12, 2.65, 2.84], [1.12, 0.06, 3.54], [3.34, 2.12, 4.33], [1.12, 4.25, 5.03], [1.12, 1.62, 5.78], [-1.11, 3.72, 6.49], [3.34, 1.08, 7.29], [1.12, 3.19, 7.99], [1.12, 0.57, 8.71], [-1.11, 2.68, 9.45], [3.34, 0.02, 10.24], [1.11, 2.14, 10.96], [-1.12, 4.16, 11.65], [3.33, 1.6, 12.37], [1.02, 1.1, 13.74], [1.12, 3.65, 13.99], [3.32, 1.52, 15.13], [-1.12, 4.1, 15.8], [1.11, 2.07, 16.56], [1.12, 4.66, 17.25], [-1.12, 2.6, 18.05], [1.12, 0.49, 18.78], [1.12, 3.1, 19.5], [3.34, 0.99, 20.21], [-1.11, 3.64, 21.0], [1.12, 1.53, 21.71], [1.12, 4.15, 22.45], [3.34, 2.02, 23.16], [-1.11, 4.68, 23.95], [1.12, 2.56, 24.67], [7.8, 0.62, 2.07], [5.57, 2.66, 2.84], [5.57, 0.06, 3.54], [7.8, 2.12, 4.32], [5.57, 4.24, 5.03], [5.57, 1.62, 5.78], [3.34, 3.72, 6.5], [7.79, 1.08, 7.27], [5.56, 3.19, 8.0], [5.57, 0.56, 8.72], [3.34, 2.67, 9.47], [7.8, 0.04, 10.2], [5.56, 2.15, 10.96], [3.34, 4.16, 11.71], [7.81, 1.66, 12.34], [5.61, 1.12, 13.74], [5.58, 3.7, 14.0], [7.8, 1.58, 15.15], [3.34, 4.09, 15.74], [5.56, 2.07, 16.55], [5.56, 4.66, 17.25], [3.34, 2.6, 18.02], [5.56, 0.48, 18.77], [5.56, 3.11, 19.5], [7.79, 0.99, 20.22], [3.34, 3.63, 20.99], [5.57, 1.52, 21.71], [5.57, 4.14, 22.45], [7.8, 2.02, 23.17], [3.34, 4.68, 23.95], [5.57, 2.56, 24.66], [5.57, 5.35, 2.08], [3.34, 7.38, 2.85], [3.34, 4.78, 3.54], [5.57, 6.85, 4.33], [3.34, 8.97, 5.03], [3.34, 6.34, 5.79], [1.12, 8.45, 6.5], [5.57, 5.8, 7.28], [3.34, 7.91, 7.99], [3.34, 5.29, 8.76], [1.12, 7.4, 9.46], [5.57, 4.72, 10.23], [3.35, 6.87, 11.0], [1.04, 8.95, 11.55], [5.62, 6.25, 12.33], [3.33, 5.71, 13.73], [4.45, 8.31, 13.72], [5.61, 6.22, 15.16], [1.03, 8.89, 15.94], [3.35, 6.82, 16.49], [3.34, 9.4, 17.26], [1.12, 7.32, 18.04], [3.34, 5.2, 18.71], [3.34, 7.82, 19.49], [5.57, 5.72, 20.21], [1.12, 8.36, 21.0], [3.34, 6.24, 21.7], [3.34, 8.87, 22.45], [5.57, 6.75, 23.17], [1.11, 9.41, 23.95], [3.34, 7.28, 24.66], [10.03, 5.35, 2.08], [7.8, 7.38, 2.85], [7.8, 4.78, 3.54], [10.03, 6.85, 4.33], [7.8, 8.97, 5.02], [7.8, 6.34, 5.78], [5.57, 8.44, 6.5], [10.03, 5.8, 7.28], [7.8, 7.91, 7.97], [7.8, 5.28, 8.73], [5.57, 7.38, 9.45], [10.03, 4.73, 10.23], [7.8, 6.85, 10.93], [5.68, 8.94, 11.58], [9.96, 6.24, 12.31], [7.81, 5.71, 13.72], [7.66, 8.35, 13.86], [9.97, 6.21, 15.16], [5.67, 8.88, 15.89], [7.8, 6.78, 16.55], [7.8, 9.41, 17.29], [5.57, 7.3, 18.05], [7.8, 5.2, 18.74], [7.8, 7.82, 19.51], [10.03, 5.72, 20.21], [5.57, 8.36, 21.0], [7.8, 6.24, 21.71], [7.8, 8.87, 22.46], [10.03, 6.75, 23.17], [5.57, 9.41, 23.95], [7.8, 7.28, 24.66], [2.07, 8.17, 13.74]], "top_of_the_easiest_route_A": [[1.11, 3.7, 0.08], [1.11, 1.07, 0.3], [-1.11, 3.19, 1.47], [3.34, 0.53, 25.36], [-1.11, 3.08, 26.03], [5.57, 3.7, 0.08], [5.57, 1.07, 0.3], [3.34, 3.19, 1.47], [7.8, 0.53, 25.36], [3.34, 3.08, 26.03], [3.34, 8.43, 0.08], [3.34, 5.8, 0.3], [1.11, 7.92, 1.47], [5.57, 5.26, 25.36], [1.11, 7.8, 26.03], [7.8, 8.43, 0.08], [7.8, 5.8, 0.3], [5.57, 7.92, 1.47], [10.03, 5.26, 25.36], [5.57, 7.8, 26.03], [3.36, 0.63, 2.07], [1.14, 2.66, 2.85], [1.15, 0.06, 3.54], [3.39, 2.13, 4.32], [1.17, 4.26, 5.03], [1.18, 1.63, 5.79], [-1.04, 3.74, 6.5], [3.43, 1.11, 7.27], [1.2, 3.21, 8.0], [1.21, 0.59, 8.73], [-1.01, 2.71, 9.46], [3.45, 0.08, 10.18], [1.23, 2.19, 10.98], [-1.01, 4.21, 11.69], [3.43, 1.7, 12.37], [1.11, 0.98, 13.76], [1.13, 3.61, 13.94], [3.28, 1.54, 15.14], [-1.21, 4.1, 15.76], [1.01, 2.05, 16.55], [1.01, 4.63, 17.25], [-1.2, 2.57, 18.03], [1.03, 0.46, 18.78], [1.04, 3.07, 19.51], [3.27, 0.97, 20.22], [-1.17, 3.61, 21.0], [1.06, 1.51, 21.71], [1.07, 4.13, 22.46], [3.31, 2.01, 23.17], [-1.14, 4.67, 23.95], [1.1, 2.55, 24.66], [7.82, 0.63, 2.07], [5.6, 2.66, 2.85], [5.61, 0.06, 3.54], [7.85, 2.13, 4.32], [5.63, 4.26, 5.03], [5.64, 1.63, 5.78], [3.41, 3.74, 6.5], [7.88, 1.11, 7.27], [5.66, 3.21, 7.99], [5.67, 0.6, 8.72], [3.43, 2.7, 9.46], [7.98, 0.07, 10.2], [5.68, 2.21, 10.96], [3.41, 4.22, 11.69], [7.93, 1.66, 12.37], [5.6, 1.08, 13.72], [5.5, 3.69, 14.04], [7.72, 1.58, 15.1], [3.26, 4.08, 15.77], [5.47, 2.04, 16.53], [5.49, 4.62, 17.24], [3.25, 2.56, 18.03], [5.47, 0.45, 18.75], [5.5, 3.07, 19.5], [7.73, 0.97, 20.22], [3.28, 3.61, 21.0], [5.52, 1.5, 21.71], [5.53, 4.13, 22.45], [7.76, 2.01, 23.17], [3.32, 4.67, 23.95], [5.56, 2.55, 24.66], [5.59, 5.35, 2.08], [3.37, 7.39, 2.84], [3.38, 4.79, 3.54], [5.62, 6.86, 4.33], [3.4, 8.99, 5.02], [3.4, 6.35, 5.78], [1.19, 8.47, 6.5], [5.65, 5.82, 7.28], [3.43, 7.94, 7.97], [3.43, 5.3, 8.73], [1.22, 7.43, 9.46], [5.67, 4.76, 10.22], [3.46, 6.85, 10.88], [1.23, 8.94, 11.66], [5.66, 6.28, 12.33], [3.33, 5.72, 13.73], [4.04, 8.51, 12.82], [5.5, 6.27, 15.12], [0.75, 8.88, 15.94], [3.27, 6.65, 16.67], [3.23, 9.36, 17.29], [1.0, 7.29, 18.06], [3.26, 5.14, 18.77], [3.26, 7.8, 19.52], [5.5, 5.69, 20.22], [1.05, 8.34, 21.01], [3.29, 6.23, 21.71], [3.3, 8.86, 22.46], [5.54, 6.74, 23.17], [1.09, 9.4, 23.96], [3.33, 7.28, 24.66], [10.05, 5.35, 2.08], [7.82, 7.39, 2.85], [7.84, 4.79, 3.54], [10.07, 6.86, 4.33], [7.85, 8.99, 5.02], [7.86, 6.36, 5.78], [5.64, 8.47, 6.49], [10.1, 5.82, 7.29], [7.89, 7.93, 7.97], [7.9, 5.31, 8.74], [5.69, 7.41, 9.41], [10.11, 4.78, 10.26], [7.92, 6.88, 10.96], [5.93, 8.98, 11.52], [10.1, 6.39, 12.4], [7.81, 5.75, 13.73], [7.66, 8.37, 13.97], [9.92, 6.21, 15.18], [5.48, 8.85, 15.79], [7.67, 6.74, 16.55], [7.64, 9.38, 17.28], [5.47, 7.29, 18.05], [7.71, 5.17, 18.74], [7.71, 7.8, 19.51], [9.95, 5.69, 20.22], [5.51, 8.34, 21.01], [7.74, 6.23, 21.71], [7.76, 8.85, 22.46], [9.99, 6.74, 23.17], [5.55, 9.4, 23.95], [7.78, 7.27, 24.66], [2.79, 8.24, 14.76]]}, "run_times": ["search for forms and paths on the learned potential PET-MAD, 40 runs (127 to 145 atoms): 2 to 2,339 s each on 8 vCPUs (AMD EPYC, AMD EPYC 9755, Intel Xeon).", "search for forms and paths on the learned potential PET-MAD, 6 runs (143 to 145 atoms): 26 to 4,054 s each on 16 vCPUs (AMD EPYC 9755, Intel Xeon).", "force constants on the learned potential PET-MAD, from which DFT's optimiser starts, 36 runs (143 to 145 atoms): 28 to 242 s each on 8 vCPUs (AMD EPYC, AMD EPYC 9755, Intel Xeon).", "r²SCAN relaxations of forms, paths and saddles in the DFT code, 47 runs (143 to 145 atoms): 10 to 288 s each on one H100.", "r²SCAN single point, with a search for lower electronic states, in the DFT code, 36 runs (127 to 145 atoms): 35 to 70 s each on one H100.", "PBEsol stresses of the perfect crystal, for its lattice, in the DFT code (1 atoms): 5 s on 16 vCPUs (AMD EPYC).", "PBEsol single point, with a search for lower electronic states, in the DFT code, 15 runs (127 to 145 atoms): 23 to 36 s each on one H100.", "RPBE stresses of the perfect crystal, for its lattice, in the DFT code (1 atoms): 4 s on 16 vCPUs (AMD EPYC).", "RPBE single point, with a search for lower electronic states, in the DFT code, 15 runs (127 to 145 atoms): 17 to 37 s each on one H100.", "r²SCAN single point, with a search for lower electronic states, in the DFT code (144 atoms): 53 s on one H200.", "r²SCAN relaxations of forms, paths and saddles in the DFT code, 5 runs (127 to 128 atoms): 421 to 1,710 s each on 8 vCPUs (AMD EPYC 9755).", "r²SCAN single point, with a search for lower electronic states, in the DFT code (128 atoms): 265 s on 16 vCPUs (AMD EPYC).", "PBEsol single point, with a search for lower electronic states, in the DFT code (128 atoms): 26 s on one H200.", "RPBE single point, with a search for lower electronic states, in the DFT code (128 atoms): 15 s on one H200."]}